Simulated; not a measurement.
{"formula": "Li4PtTiO6", "space_group": "C2", "property": "refractive index and optical absorption", "method": {"name": "r²SCAN by independent particles, moved to HSE06's gap, without excitons, local fields, phonons or spin–orbit coupling", "program": "dft", "known_error": "In our tests on 54 crystals with direct gaps over 1.2 eV, it missed the refractive index measured below the gap by 3% on average, while Abbe numbers were about a quarter too high, and absorption near the edge was often only half the measured."}, "notes": ["If p, d or f levels of Pt form a band edge, spin–orbit coupling mixes them, which can brighten a weak or forbidden transition, though not one that parity forbids.", "If this gap lies between the filled and the empty d levels of Pt, excitations within that shell can absorb light far below it.", "The onsets share the error of HSE06's gap. We have no test on such crystals, and in our tests on nine compounds of Pd, Pt or Ir without moments, none an oxide, fluoride or chloride, HSE06 missed the measured gap by 0.3 eV on average, either way.", "Coordinates of k are in the reciprocal axes of the conventional cell.", "The remaining notes are on the crystal's structure and ground state.", "In our tests on compounds of Rh, Ir, Pd, Pt or Au with oxygen or a halogen, the gap in r²SCAN was typically 30 to 50% narrower than HSE06's, which may itself be too wide."], "caution": "Some of these results are doubtful; see the notes after them.", "structure": {"cell": {"a": 5.071, "b": 8.776, "c": 5.113, "beta": 109.34}, "sites": [["Li", "2a", 0, 0, 0], ["Li", "2a", 0, 0.319, 0], ["Li", "2a", 0, 0.6524, 0], ["Li", "2b", 0, 0.1582, 0.5], ["Pt", "2b", 0, 0.4911, 0.5], ["Ti", "2b", 0, 0.825, 0.5], ["O", "4c", 0.2307, 0.662, 0.7358], ["O", "4c", 0.2421, 0.8295, 0.2679], ["O", "4c", 0.2455, 0.9815, 0.7336]], "relaxed_in": "r²SCAN", "starting_structure": "a calculated one from the Open Quantum Materials Database"}, "values": {"refractive_index_at_long_wavelengths": 2.17, "electronic_permittivity": 4.71, "refractive_index_at_589_nm": 2.24, "refractive_index_at_589_nm_by_polarisation": {"perpendicular to the ab plane": 2.13, "along b": 2.29, "along a": 2.3}, "birefringence_at_long_wavelengths": 0.15, "birefringence_at_589_nm": 0.175, "abbe_number": 22, "onset_of_direct_absorption_at_1_per_μm_eV": 4.17, "onset_above_band_gap_eV": 0.18, "onset_of_direct_absorption_at_10_per_μm_eV": 4.25, "direct_absorption_at_589_nm_per_μm": 0, "efficiency_of_an_ideal_solar_cell_0.5_μm_thick_by_direct_absorption_percent": 0.0}, "ground_state": {"method": "r²SCAN", "program": "dft", "energy_above_hull_meV_per_atom": 15, "magnetic_order": "none"}, "notes_on_the_results": {"notes": ["Every transition is moved up by 1.37 eV, which makes the least direct gap 4.17 eV, as in HSE06. The band gap in HSE06 is 3.99 eV, and without phonons nothing is absorbed between the two.", "The transition across r²SCAN's least direct gap, at a point near k = (0.25, 1, −0.04), is weak: its Kane energy 2|p|²/m is 0.04 eV, as a mean over polarisations. The first transition at that point whose mean Kane energy is 1 eV or more lies 2.46 eV higher. But absorption is strong just above that gap, so the transition across the least direct gap doesn't describe the edge.", "Up to 11 eV, the mean ε₂, smoothed by 0.1 eV, has peaks of 3.4 at 4.5 eV, 7.1 at 6.4 eV and 7.0 at 8.8 eV.", "Spin–orbit coupling, which is left out, narrows the least direct gap by 0.20 eV, and may move the onsets by as much."]}, "run_times": {"this_property": ["HSE06 single point with band energies (12 atoms, 84 k-points, bands at 10 k-points): 21 s on 16 vCPUs (Intel Xeon).", "r²SCAN single point with independent-particle optics (12 atoms, 180 k-points, 77 bands, k·p interpolation between the k-points): 75 s on 4 vCPUs (Intel Xeon).", "r²SCAN single point with independent-particle optics (12 atoms, 180 k-points, 1 k-point for the optics, 28 empty bands): 38 s on 4 vCPUs (Intel Xeon).", "Together these used 13 vCPU-minutes."]}}